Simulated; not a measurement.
{"material": "amorphous SiO₂/largely crystalline HfO₂ with an oxide layer of 75% Nb and 25% Sr", "family": "dipole layers between amorphous silica and largely crystalline hafnia", "design": {"dopant": "Sr", "codopant": "Nb", "share": 75}, "added_cations_1e14_per_cm2": {"Nb": 5.44, "Sr": 1.81}, "method": "Learned potentials made this structure. NEP89 quenched the two films, and PET-MAD relaxed them, and then, with every mass set to 25 u, melted the middle of the stack at 5000 K, held it at 3200 K for 4.5 ps, cooled it to 1400 K in 9 ps and then to 100 K, and relaxed it. r²SCAN at 500 eV (PAW, Γ point, dipole correction) then relaxed it for up to 12 steps, towards 0.12 eV/Å. Atoms tagged 0 stayed where the potentials put them, and those tagged 2 moved as one body. The undoped stacks' and crystalline oxides' values were calculated beforehand in the DFT code, with the same PAW files. A threshold shift is the vacuum step of a blank, which is the same stack with a layer of HfO₂, less this stack's.", "check_against_measurements": "This method missed its check: for six elements, differences between mean shifts were 0.32 V off, where 0.25 was allowed and predicting no change gives 0.44. That supports a large change's direction, and not its size. The other quantities are unchecked. No measured shift was compared for Nb. Measured with Sr alone, in other stacks: the most negative of five caps of unknown dose (Kirsch et al., Applied Physics Letters, 2008), whose shifts were 0.25 to 0.6 V in size (Sivasubramani et al., VLSI Symposium 2007).", "limits": "There is no silicon channel, gate metal or fixed charge, and the layer was put at the interface by hand. The potentials have no explicit long-range electrostatics. PET-MAD's energies favour large dipoles more than r²SCAN's do, so it probably exaggerates differences between layers. The slab's free faces can set its gap. The melt's height is fixed by an assumed volume for each oxide, which the added thickness mostly repeats.", "note": "This is one small glass. Its step scatters from glass to glass by 0.6 to 1.2 V, depending on the layer, so only the mean of many is a prediction. A state's shares are as the DFT code divides it among the atoms, and another division would give other shares.", "zero_of_the_shifts": "The blank only adds HfO₂ to HfO₂, which should shift nothing, yet its vacuum step lies 0.26 ± 0.05 V from that of the stack with no layer, for an unknown cause. So the zero of these shifts is unsure by about that much, and those from the blank were mostly more negative than the measured ones.", "threshold_shift_of_all_cells_V": {"mean": -0.516, "standard_error": 0.071, "cells": 128, "mean_from_the_stack_with_no_layer": -0.252}, "r2SCAN": {"vacuum_step_hafnia_less_silica_eV": -1.665, "slab_gap_eV": 3.061, "highest_filled_state_shares": {"O": 0.95, "Si": 0.05, "Hf": 0.0, "Nb": 0.0, "Sr": 0.0}, "lowest_empty_state_shares": {"O": 0.31, "Si": 0.0, "Hf": 0.03, "Nb": 0.65, "Sr": 0.01}, "threshold_shift_V": -0.189, "largest_force_left_eV_per_angstrom": 0.079, "dopants": {"Nb": {"effective_coordination_number": 4.69, "oxygen_bond_angstrom": 1.924, "share_of_its_oxygens_on_Si": 0.08, "share_of_its_oxygens_on_Hf": 0.56}, "Sr": {"effective_coordination_number": 5.37, "oxygen_bond_angstrom": 2.539, "share_of_its_oxygens_on_Si": 0.45, "share_of_its_oxygens_on_Hf": 0.18}}, "Si_O_Si_bridges": 47, "oxygens_on_one_Si": 3, "O_O_bonds": 0}, "structure_from_the_learned_potentials": {"cell_angstrom": [10.5, 10.5, 30.0], "elements": "O O O O O O O O O O Si O O Si O Si O Si Si Si O O Si O Si Si O O O O O O O O O Si Si Si Si O O O O Si Si Si Si O O O O O O Si O Si Si Si O Si Si O O O Si O O O O O O O Hf O O Hf O O O Hf Hf O Hf O Hf Hf Hf Hf O Hf O O Hf O O O Hf Hf Hf O O O O O O O O O O O O Hf Hf O Hf Hf O O O Hf O O Hf O O O O O Hf O O O O O O Hf O O Hf O O O O Hf Nb O Nb O Sr O O O O O Nb O Nb O O O O O Nb O O Sr Nb O O", "tags": "0000001010011001100101110011100000010111111100110101001010111010101111111112112222111122112121221122222111122212112212111111212121221221221122221111111111111111111111111", "positions_angstrom": [[5.554, 1.892, 6.413], [6.562, 4.452, 5.904], [10.26, 9.547, 7.85], [0.335, 1.472, 8.969], [4.855, 10.169, 7.777], [3.696, 0.195, 5.436], [5.73, 3.26, 11.943], [0.95, 10.071, 5.523], [0.124, 8.544, 12.534], [6.982, 8.707, 7.878], [5.445, 3.518, 6.707], [2.16, 7.022, 12.922], [3.721, 10.436, 10.875], [2.313, 3.588, 6.34], [0.058, 5.784, 8.116], [4.254, 6.333, 9.579], [3.781, 6.568, 11.082], [0.138, 5.9, 6.501], [1.889, 1.726, 8.572], [3.769, 7.152, 12.559], [4.656, 7.613, 8.682], [0.829, 6.918, 10.527], [0.715, 7.102, 12.153], [7.722, 4.06, 10.278], [2.177, 0.62, 5.896], [10.296, 10.442, 9.178], [3.675, 1.888, 12.613], [2.761, 1.797, 9.89], [9.71, 2.678, 10.808], [8.821, 9.131, 5.819], [3.919, 3.954, 6.249], [5.776, 3.847, 8.297], [0.394, 7.495, 6.151], [2.238, 0.575, 7.505], [6.264, 9.827, 5.637], [5.014, 9.797, 11.526], [7.304, 8.705, 6.264], [2.756, 1.169, 11.449], [1.183, 5.747, 9.417], [1.201, 3.167, 17.324], [8.846, 0.299, 9.898], [5.714, 5.633, 9.82], [4.557, 8.568, 12.494], [0.48, 3.374, 11.469], [7.601, 5.665, 6.347], [6.919, 4.729, 9.101], [8.993, 1.284, 11.195], [5.757, 0.418, 12.467], [7.612, 5.646, 7.969], [2.772, 5.819, 8.936], [9.173, 5.46, 5.9], [9.836, 0.473, 12.311], [2.057, 3.175, 7.888], [10.387, 9.056, 6.307], [0.708, 9.765, 10.315], [5.102, 0.3, 6.293], [5.254, 1.943, 12.832], [5.566, 8.991, 8.643], [0.97, 4.455, 10.391], [0.538, 9.947, 11.93], [7.313, 3.486, 11.754], [7.103, 7.134, 5.81], [4.591, 6.281, 13.655], [1.957, 2.213, 5.474], [9.425, 4.889, 13.521], [1.336, 4.87, 5.99], [5.894, 9.339, 10.214], [6.525, 8.174, 15.258], [0.047, 3.795, 13.033], [8.003, 4.452, 12.858], [1.522, 2.276, 11.869], [7.716, 1.914, 11.912], [4.917, 2.889, 19.174], [8.392, 1.643, 20.942], [8.379, 9.608, 20.568], [1.367, 7.231, 23.031], [10.121, 3.832, 19.172], [1.212, 1.7, 20.675], [8.367, 5.865, 24.507], [10.117, 4.566, 24.136], [4.87, 1.982, 23.034], [4.87, 5.862, 24.503], [10.168, 5.425, 20.473], [4.887, 2.845, 17.12], [8.316, 2.898, 19.312], [8.628, 8.123, 18.948], [6.615, 9.814, 24.133], [6.62, 4.569, 24.134], [4.828, 1.703, 20.909], [6.64, 0.17, 20.463], [6.616, 8.342, 22.741], [8.271, 6.924, 20.693], [1.366, 1.98, 23.035], [1.475, 4.406, 20.625], [1.366, 8.671, 24.556], [8.365, 0.613, 24.511], [4.691, 8.222, 19.163], [10.098, 0.23, 20.398], [10.115, 9.816, 24.134], [3.118, 3.091, 22.75], [10.117, 3.092, 22.748], [8.364, 8.671, 24.553], [4.871, 3.422, 24.56], [1.614, 8.016, 17.144], [1.379, 6.892, 20.965], [4.806, 9.703, 20.596], [5.073, 6.949, 20.741], [4.864, 0.612, 24.506], [10.117, 8.342, 22.744], [3.117, 8.343, 22.744], [2.992, 9.422, 18.793], [8.367, 7.23, 23.029], [3.192, 5.506, 20.469], [6.965, 0.546, 16.02], [4.866, 7.23, 23.029], [3.118, 4.566, 24.136], [1.408, 9.65, 20.754], [1.368, 5.861, 24.504], [10.278, 9.271, 18.947], [6.704, 5.496, 20.466], [2.101, 0.169, 15.923], [9.803, 1.062, 15.496], [1.378, 8.102, 19.282], [9.499, 1.237, 18.641], [8.368, 3.423, 24.561], [6.727, 4.269, 18.776], [10.114, 5.813, 22.548], [6.615, 9.002, 18.902], [8.367, 1.979, 23.036], [3.122, 1.703, 18.966], [1.366, 3.42, 24.564], [3.11, 0.564, 22.55], [4.953, 4.386, 20.64], [3.117, 5.815, 22.55], [10.113, 0.564, 22.551], [3.061, 0.335, 20.446], [4.867, 8.67, 24.557], [6.614, 0.564, 22.55], [7.882, 4.93, 16.648], [6.605, 1.575, 19.024], [1.364, 0.611, 24.508], [6.619, 5.814, 22.546], [6.62, 3.093, 22.747], [3.116, 9.817, 24.134], [4.993, 6.863, 15.472], [4.759, 9.996, 17.116], [6.502, 9.32, 16.726], [5.505, 2.455, 14.356], [1.352, 1.824, 14.346], [3.632, 8.192, 15.256], [6.27, 5.108, 15.57], [8.33, 4.366, 20.821], [7.992, 6.55, 17.737], [10.055, 6.204, 12.836], [8.66, 1.011, 16.793], [1.909, 0.031, 12.49], [4.621, 3.686, 15.552], [2.9, 3.544, 15.066], [5.293, 7.517, 17.352], [3.111, 6.868, 19.038], [8.282, 2.97, 17.115], [8.407, 9.493, 17.274], [2.919, 9.311, 16.639], [3.928, 5.53, 16.261], [10.329, 6.706, 18.93], [1.571, 5.483, 16.455], [1.595, 3.042, 19.054], [9.302, 5.028, 15.143], [3.176, 4.182, 18.858]]}, "structure_after_r2SCAN": {"cell_angstrom": [10.5, 10.5, 30.0], "elements": "O O O O O O O O O O Si O O Si O Si O Si Si Si O O Si O Si Si O O O O O O O O O Si Si Si Si O O O O Si Si Si Si O O O O O O Si O Si Si Si O Si Si O O O Si O O O O O O O Hf O O Hf O O O Hf Hf O Hf O Hf Hf Hf Hf O Hf O O Hf O O O Hf Hf Hf O O O O O O O O O O O O Hf Hf O Hf Hf O O O Hf O O Hf O O O O O Hf O O O O O O Hf O O Hf O O O O Hf Nb O Nb O Sr O O O O O Nb O Nb O O O O O Nb O O Sr Nb O O", "tags": "0000001010011001100101110011100000010111111100110101001010111010101111111112112222111122112121221122222111122212112212111111212121221221221122221111111111111111111111111", "positions_angstrom": [[5.554, 1.892, 6.413], [6.562, 4.452, 5.904], [10.26, 9.547, 7.85], [0.335, 1.472, 8.969], [4.855, 10.169, 7.777], [3.696, 0.195, 5.436], [5.801, 3.241, 11.861], [0.95, 10.071, 5.523], [0.239, 8.495, 12.552], [6.982, 8.707, 7.878], [5.445, 3.518, 6.707], [2.253, 6.921, 12.969], [3.76, 10.354, 10.832], [2.313, 3.588, 6.34], [0.058, 5.784, 8.116], [4.254, 6.315, 9.544], [3.743, 6.547, 11.034], [0.138, 5.9, 6.501], [1.889, 1.726, 8.572], [3.849, 7.071, 12.523], [4.656, 7.613, 8.682], [0.87, 6.848, 10.564], [0.805, 7.041, 12.187], [7.772, 4.068, 10.259], [2.177, 0.62, 5.896], [10.296, 10.442, 9.178], [3.793, 1.814, 12.541], [2.803, 1.745, 9.861], [9.753, 2.644, 10.865], [8.821, 9.131, 5.819], [3.919, 3.954, 6.249], [5.776, 3.847, 8.297], [0.394, 7.495, 6.151], [2.238, 0.575, 7.505], [6.264, 9.827, 5.637], [5.059, 9.721, 11.481], [7.304, 8.705, 6.264], [2.826, 1.112, 11.406], [1.197, 5.709, 9.407], [1.549, 2.976, 17.137], [8.857, 0.294, 9.92], [5.717, 5.626, 9.826], [4.632, 8.49, 12.458], [0.555, 3.327, 11.476], [7.601, 5.665, 6.347], [6.919, 4.729, 9.101], [9.032, 1.247, 11.235], [5.849, 0.343, 12.364], [7.612, 5.646, 7.969], [2.776, 5.794, 8.898], [9.173, 5.46, 5.9], [9.884, 0.407, 12.318], [2.057, 3.175, 7.888], [10.387, 9.056, 6.307], [0.719, 9.74, 10.296], [5.102, 0.3, 6.293], [5.382, 1.874, 12.709], [5.566, 8.991, 8.643], [1.004, 4.397, 10.368], [0.592, 9.898, 11.913], [7.391, 3.485, 11.736], [7.103, 7.134, 5.81], [4.756, 6.12, 13.491], [1.957, 2.213, 5.474], [9.517, 4.827, 13.548], [1.336, 4.87, 5.99], [5.956, 9.291, 10.192], [6.879, 7.804, 15.182], [0.148, 3.75, 13.051], [8.095, 4.432, 12.858], [1.608, 2.233, 11.86], [7.773, 1.908, 11.967], [5.251, 2.542, 18.99], [8.732, 1.296, 20.767], [8.689, 9.282, 20.414], [1.712, 6.874, 22.847], [10.462, 3.466, 19.041], [1.548, 1.36, 20.509], [8.712, 5.508, 24.322], [10.462, 4.209, 23.951], [5.215, 1.625, 22.85], [5.215, 5.506, 24.319], [10.504, 5.107, 20.287], [5.118, 2.542, 16.948], [8.661, 2.525, 19.153], [8.901, 7.835, 18.901], [6.96, 9.458, 23.949], [6.965, 4.212, 23.95], [5.18, 1.357, 20.71], [6.93, -0.164, 20.293], [6.961, 7.985, 22.557], [8.694, 6.617, 20.637], [1.712, 1.623, 22.851], [1.827, 4.081, 20.416], [1.711, 8.314, 24.372], [8.71, 0.256, 24.326], [4.978, 7.9, 19.043], [10.442, -0.104, 20.235], [10.46, 9.46, 23.95], [3.463, 2.735, 22.565], [10.463, 2.735, 22.563], [8.709, 8.315, 24.369], [5.216, 3.065, 24.376], [1.953, 7.752, 16.964], [1.661, 6.551, 20.764], [5.103, 9.369, 20.46], [5.415, 6.611, 20.57], [5.209, 0.256, 24.322], [10.462, 7.985, 22.56], [3.462, 7.986, 22.56], [3.31, 9.106, 18.633], [8.712, 6.873, 22.844], [3.573, 5.154, 20.291], [7.29, 0.218, 15.83], [5.211, 6.874, 22.845], [3.464, 4.209, 23.952], [1.739, 9.303, 20.575], [1.713, 5.504, 24.32], [10.577, 8.927, 18.808], [7.093, 5.227, 20.153], [2.413, -0.025, 15.853], [10.11, 0.679, 15.361], [1.683, 7.76, 19.081], [9.864, 0.897, 18.466], [8.713, 3.066, 24.376], [7.024, 3.806, 18.563], [10.46, 5.456, 22.364], [6.894, 8.691, 18.762], [8.712, 1.623, 22.851], [3.419, 1.366, 18.781], [1.712, 3.063, 24.379], [3.455, 0.207, 22.365], [5.357, 4.074, 20.419], [3.462, 5.458, 22.365], [10.458, 0.207, 22.366], [3.364, 0.01, 20.266], [5.212, 8.314, 24.373], [6.96, 0.208, 22.365], [8.023, 4.601, 16.705], [6.962, 1.183, 18.814], [1.709, 0.255, 24.324], [6.964, 5.457, 22.362], [6.965, 2.736, 22.562], [3.461, 9.461, 23.95], [5.251, 6.643, 15.288], [5.081, 9.824, 16.969], [6.776, 9.037, 16.604], [5.716, 2.326, 14.232], [1.575, 1.673, 14.334], [3.967, 8.043, 15.066], [6.49, 4.85, 15.555], [8.64, 4.053, 20.581], [7.942, 6.089, 18.111], [10.161, 6.166, 12.93], [8.959, 0.674, 16.642], [1.975, -0.017, 12.447], [4.815, 3.491, 15.452], [3.101, 3.403, 14.92], [5.468, 7.334, 17.168], [3.429, 6.541, 18.897], [8.618, 2.652, 16.939], [8.675, 9.152, 17.158], [3.254, 9.096, 16.502], [4.144, 5.352, 16.097], [10.601, 6.36, 18.689], [1.733, 5.328, 16.114], [1.929, 2.746, 18.859], [9.425, 4.901, 15.181], [3.556, 3.836, 18.715]]}, "run_times": ["melt and quench of 2 cells with the learned potential PET-MAD, 64 runs (169 atoms): 2,205 to 4,944 s each on 4 vCPUs (AMD EPYC, Intel Xeon).", "r²SCAN relaxation, 128 runs (169 atoms): 111 to 1,099 s each on 16 vCPUs (AMD EPYC, Intel Xeon).", "HSE06 single point, 4 runs (169 atoms): 455 to 618 s each on 16 vCPUs (AMD EPYC)."]}